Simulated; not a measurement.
{"property": "adsorption energy", "adsorbate": "HfCp2Cl2", "adsorbate_name": "dichlorobis(cyclopentadienyl)hafnium", "adsorbate_formula": "C10H10Cl2Hf", "surface": "bare α-MoO₃(010)", "series": ["Adsorption of compounds of Hf on bare α-MoO₃(010), changing the ligands", "Adsorption of HfCp2Cl2 on bare oxides, changing the oxide"], "definition": "The energy of the slab with one adsorbate, less those of the relaxed clean slab and the free adsorbate, so that a negative one means binding. It has no zero-point, thermal or spin–orbit term.", "method": "Plane-wave PAW DFT, with a dipole correction and Gaussian smearing of 0.01 eV, extrapolated to none. r²SCAN+rVV10 relaxed the slabs at a cutoff of 570 eV with a shifted 2×2 mesh. rev-vdW-DF2, RPBE-D3 and HSE06-D3 are self-consistent single points on those structures, at 510 eV. D3 is the dftd3 library's, with zero damping for RPBE and Becke–Johnson damping for HSE06. The free adsorbate is in a box, at Γ, relaxed from a conformer that the learned potential OrbMol chose. The DFT code's cutoffs are the middle of a smooth edge, and its single points have its search for lower electronic states. The slab's runs have no spin, and that with the adsorbate was tested for a magnetic state. This state may have a partly filled band, so it and the clean slab also had single points with a shifted 4×4 mesh. Those move its energy in r²SCAN+rVV10 only by 0.00 eV, and the first mesh's values are kept.", "slab": "The slab was cut from the bulk crystal, with one double layer of octahedra, of which the lower Mo and two in three of their O are held. Its cell has 54 O and 18 Mo, and one adsorbate on one side, which is 0.77 per nm².", "search": "The learned potential PET-MAD with D3 and another learned potential proposed poses from 240 starts and 48 further moves. DFT took a few steps in 14 trials, and went on to relax 5. The search was for the whole molecule, and didn't look for its reactions, whose products may lie much lower. A further search with PET-MAD, from 80 more starts, let the molecule's ligands slip on its metal, and DFT's trials include its best whole poses. Starts were put in contact, so a barrier may lie between the gas and a structure here.", "known_errors": "Against 25 measured energies of small molecules on bare MgO, TiO₂ and ZnO, r²SCAN+rVV10 passed our check. It missed them by 0.12 eV on average (20% of their mean), always binding too strongly, and changes between like cases by 0.08 eV (23%). The other methods' errors in the energies were 9% in rev-vdW-DF2, 17% in RPBE-D3, 24% in HSE06-D3 and 19% in ωB97M-V. None of those adsorbates had Cl or Hf, so this case counts as unchecked. In 76 adsorptions of molecules on silicon and, less often, its oxide and nitride, mostly weak ones, the mean differences from our values corrected to CCSD(T) were 8% (0.05 eV) for r²SCAN+rVV10, 10% for rev-vdW-DF2, 12% for ωB97M-V, 15% for RPBE-D3 and 17% for HSE06-D3. In 70 random cases, two searches that were at least as thorough as this one differed by over 0.05 eV in five (by up to 1.2 eV, or about 50%), and in a sixth only one of them found a minimum with the molecule whole. So a lower structure is missed in a few per cent or more. In 25 cases, 1.3 to 2 times the area moved the energy by 0.02 eV on average (1%), and 0.19 at most. In 27 cases on nine crystalline faces, a slab half as thick again moved it by 0.01 eV on average (1%) and 0.08 at most, but on rutile TiO₂(110) the thickness moved it by up to 0.3 eV (12%).", "notes": ["The face's indices are those of the setting Pbnm. The slab is one sheet, which is too thin for a step that removes Mo."], "doubts": ["Some of these results are doubtful; see the notes after them."], "adsorption_energy_eV": {"r²SCAN+rVV10": -0.59, "rev-vdW-DF2": -0.46, "RPBE-D3": -0.52, "HSE06-D3": -0.66}, "agreement": "The 4 functionals agree on the sign. They span 0.20 eV, or 34% of r²SCAN+rVV10's value.", "log10_of_the_desorption_rate_per_s": {"about": "Only an estimate, which takes the binding energy for the barrier. Its prefactor of 1e16 per second is assumed, and could be off by two or three powers of ten. Each 0.1 eV of error in the energy is about another, and r²SCAN+rVV10 mostly binds too strongly, so the true rate is probably higher, and may lie outside the range. A reaction may come first.", "150 °C": {"r²SCAN+rVV10": 9, "range_over_the_functionals": [8, 11]}, "300 °C": {"r²SCAN+rVV10": 11, "range_over_the_functionals": [10, 12]}}, "in_r²SCAN+rVV10": {"geometry": {"about": "A bond here is a distance within 0.4 Å of the sum of two covalent radii, or 0.3 Å with H.", "binding": "No atom of it is within bonding distance of the surface, and it has no ordinary hydrogen bond.", "pair_that_comes_nearest_to_a_bond_ang": {"adsorbate Hf to surface O": 3.6}, "height_of_its_lowest_Cl_over_the_outermost_O_ang": 1.44, "its_most_changed_bonds_free_and_adsorbed_ang": {"Hf–Cl": [[2.395, 2.418], [2.396, 2.396]], "Hf–C": [[2.526, 2.509], [2.525, 2.511], [2.507, 2.521], [2.506, 2.517]]}, "largest_move_in_the_slab_but_for_H_ang": {"O": 0.18}, "shortest_distance_to_its_periodic_images_ang": 5.57}, "parts_of_the_energy_eV": {"straining_the_slab": 0.05, "straining_the_adsorbate": 0.02, "between_its_periodic_images_without_the_slab": -0.02, "joining_the_two_in_those_shapes": -0.64}, "rVV10's_term_within_the_whole_eV": -0.48, "bader_charges_e": {"net_on_the_adsorbate's_atoms": 0.09}, "dipole_of_the_free_adsorbate_debye": 4.33, "shift_of_the_vacuum_level_on_adsorption_eV": -0.35, "other_relaxed_structures": [{"binding": "Its Hf is bonded to 1 O of the surface.", "closest_bonds": ["adsorbate Hf (which had bonds to 10 C and 2 Cl) to surface O (which had bonds to 1 Mo), 2.30 Å"], "energy_from_the_same_zero_eV": -0.2}], "structure": {"about": "In Å, from the slab's nearest atom, with z along the outward normal.", "cell_ang": [[11.036, 0.0, 0.0], [0.0, 11.71, 0.0], [0.0, 0.0, 27.0]], "adsorbate": ["Hf 3.24 1.08 3.33", "C 5.68 0.94 2.83", "C 5.20 2.00 2.05", "C 4.78 3.04 2.92", "C 5.02 2.62 4.24", "C 5.56 1.31 4.20", "H 6.08 0.01 2.46", "H 5.13 2.02 0.97", "H 4.32 3.97 2.62", "H 4.79 3.17 5.13", "H 5.86 0.72 5.05", "C 2.19 -1.03 2.45", "C 3.52 -1.34 2.80", "C 3.64 -1.21 4.21", "C 2.39 -0.82 4.72", "C 1.49 -0.69 3.63", "H 1.79 -1.01 1.46", "H 4.30 -1.64 2.12", "H 4.53 -1.40 4.79", "H 2.16 -0.61 5.75", "H 0.47 -0.36 3.69", "Cl 2.03 2.29 5.00", "Cl 2.02 1.97 1.44"], "nearest_atoms_of_the_slab": ["O 0.00 0.00 0.00", "O 3.85 4.08 0.01", "O 3.89 -0.06 -0.03", "O 7.41 0.06 -0.01", "O 3.78 1.97 -1.79", "O 3.77 -3.80 -0.01", "O 7.43 3.97 0.00", "O 0.02 4.04 0.02", "Mo 3.78 0.23 -1.67", "O 0.09 -3.82 0.00", "Mo 3.77 4.16 -1.65", "O 7.44 1.97 -1.88", "O 5.61 3.85 -2.20", "O 1.93 -0.05 -2.16", "Mo 0.08 0.23 -1.65", "O 0.08 1.97 -1.82", "O 5.61 -0.06 -2.24", "O 0.09 -1.94 -1.90"]}}, "orbital_levels_from_the_vacuum_eV": {"about": "A thin slab's edges differ from a thick crystal's, and may be those of either face. An empty level within 1.2 eV of the vacuum is left out.", "r²SCAN+rVV10": {"clean_slab_over_the_whole_zone": {"highest_filled": -8.9, "lowest_empty": -6.58}, "free_adsorbate": {"highest_filled": -6.08, "lowest_empty": -2.2}, "clean_slab_on_the_mesh": {"highest_filled": -9.01, "lowest_empty": -6.4}, "with_the_adsorbate_on_the_mesh": {"highest_filled": -6.1, "lowest_empty": -6.05, "shares_of_those_on_the_adsorbate": [0.99, 0.01]}}, "HSE06": {"clean_slab_over_the_whole_zone": {"highest_filled": -9.62, "lowest_empty": -6.35}, "free_adsorbate": {"highest_filled": -6.53, "lowest_empty": -1.86}, "clean_slab_on_the_mesh": {"highest_filled": -9.74, "lowest_empty": -6.15}, "with_the_adsorbate_on_the_mesh": {"highest_filled": -6.52, "lowest_empty": -5.91, "shares_of_those_on_the_adsorbate": [0.99, 0.0]}}}, "notes_on_the_results": {"doubts": ["With the adsorbate the slab has little or no gap in r²SCAN+rVV10, so the energy may depend more than usual on the cell, the mesh and the functional."]}, "runs_below": "They are those on the slab with its adsorbate, and any that ran out of memory. The references' had like inputs, and are left out with their warnings. The first steps were stopped after six on purpose, which the DFT code can call a failure.", "run_times": ["relaxations with a learned potential, and not DFT (95 atoms): 43 s on one shared H100.", "search for poses with the learned potential PET-MAD-S 1.6.0 and D3, 2 runs (95 atoms): 1,320 to 1,592 s each on 16 vCPUs (AMD EPYC).", "r²SCAN+rVV10 first steps from several poses in the DFT code, 4 runs (95 atoms): 361 to 935 s each on 8 vCPUs (AMD EPYC).", "r²SCAN+rVV10 relaxation, 7 runs (95 atoms): 141 to 1,203 s each on 8 vCPUs (AMD EPYC, Intel Xeon).", "r²SCAN+rVV10 single point, 3 runs (95 atoms): 897 to 2,132 s each on 8 vCPUs (AMD EPYC, Intel Xeon).", "rev-vdW-DF2 and RPBE single points (95 atoms): 195 s on 8 vCPUs (Intel Xeon).", "run in the DFT code that needed more memory: 874 s on 8 vCPUs (Intel Xeon).", "HSE06 single point (95 atoms): 608 s on 16 vCPUs (AMD EPYC).", "r²SCAN+rVV10 single point (95 atoms): 687 s on 16 vCPUs (Intel Xeon)."]}